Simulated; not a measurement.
{"formula": "TiAsTe", "space_group": "Immm", "property": "vacancy", "of": {"defect": "Ti vacancy", "charge": 0}, "method": {"name": "r²SCAN supercell, relaxed in a fixed cell", "program": "dft", "known_error": "In 25 pure metals the vacancy's energy was 0.3 eV from the measured one on average and up to 1.1 eV off; no alloy or metallic compound was checked, and of magnetic compounds only two oxides, whose O vacancies were 0.3 and 0.9 eV too high."}, "notes": ["It is in a supercell of 54 atoms that repeats every 10.8 Å.", "In the compound the chemical potential of Ti is at most its element's, and wherever it is lower, the vacancy costs less by as much.", "The values leave out spin–orbit coupling."], "caution": "Some of these results are doubtful; see the notes after them.", "structure": {"cell": {"a": 3.597, "b": 5.266, "c": 12.853}, "sites": [["Ti", "4i", 0, 0, 0.3823], ["As", "4g", 0, 0.2469, 0], ["Te", "4j", 0.5, 0, 0.2107]], "relaxed_in": "r²SCAN", "starting_structure": "a measured one from the Crystallography Open Database"}, "values": {"formation_energy_with_its_atom_put_in_its_element_eV": 4.31, "the_same_with_no_atom_moved_eV": 4.41, "element_as": "ω-Ti (space group P6/mmm, lower in r²SCAN than its usual form)", "change_of_net_moment_muB": 0.0}, "ground_state": {"method": "r²SCAN", "program": "dft", "energy_above_hull_meV_per_atom": 14, "magnetic_order": "none"}, "notes_on_the_results": {"notes": ["The energy with no atom moved is rough, since it adds the gain by relaxing as found on the relaxation's coarser k-points.", "Relaxing moves the nearest atoms: 4 As by 0.02 Å outwards; 4 Te by 0.01 Å inwards on average; 1 Ti by 0.11 Å inwards.", "The final run's finer k-points lowered the vacancy's energy by 0.09 eV, which is included. A learned potential (PET-OMat) gave DFT its first guess, and found no other low minimum by pushing the atoms around this vacancy."]}, "run_times": {"this_property": ["The learned potential PET-OMat, relaxations of a supercell with a vacancy (53 atoms, 1 defect position): 32 s on 16 vCPUs (AMD EPYC).", "r²SCAN relaxation in a fixed cell, 2 runs (16 k-points): 40 s (54 atoms, 4 steps) and 95 s (53 atoms, 6 steps) on 16 vCPUs (Intel Xeon).", "r²SCAN single point, 5 runs: from 26 s (53 atoms, 16 k-points) to 1.8 min (53 atoms, 16 k-points, spin-polarised) on 16 vCPUs (Intel Xeon), summing to 5.7 min.", "r²SCAN single point (6 atoms, 144 k-points): 9 s on 4 vCPUs (Intel Xeon).", "Together these used 2.3 vCPU-hours.", "Its runs, timed or not, include those on the perfect crystal, but not any shared ones behind its element's energy."]}}